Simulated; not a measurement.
{"formula": "BaY2Se4", "space_group": "Cmcm", "property": "relaxed structure and formation energy", "method": {"name": "r²SCAN+rVV10", "program": "dft"}, "notes": ["A learned potential took the relaxation's first steps, and DFT finished it. No distortion of lower symmetry was looked for, except any that an order of spins or orbitals brings, so the crystal may be unstable against one.", "The hull is built from a list of measured and predicted phases of these elements, in the same method. Most of those were relaxed by a learned potential and then loosely by DFT, which in a few left the potential's cell as it was.", "In our tests the cohesive energies of 22 transition metals missed by 0.4 eV per atom on average, and a compound carries its elements' errors in proportion.", "A label such as Se1 counts that element's sites, in the structure's order.", "The formation energy is relative to bcc Ba, hcp Y (ferromagnetic in r²SCAN+rVV10, unlike the real metal; the moments lower that metal by about 40 meV per Y atom) and trigonal Se.", "The gap in r²SCAN+rVV10 is typically 20 to 30% too narrow, by our tests."], "structure": {"cell": {"a": 4.185, "b": 13.632, "c": 14.139}, "sites": [["Ba", "4c", 0, 0.1102, 0.25], ["Y", "8f", 0, 0.3651, 0.0666], ["Se", "4a", 0, 0, 0], ["Se", "4c", 0, 0.4352, 0.25], ["Se", "8f", 0, 0.2681, 0.6124]], "relaxed_in": "r²SCAN+rVV10", "before_relaxation": {"source": "a calculated one from the Alexandria database", "space_group": "Cmcm", "cell": {"a": 4.222, "b": 13.751, "c": 14.285}, "sites": [["Ba", "4c", 0, 0.1096, 0.25], ["Y", "8f", 0, 0.3651, 0.0665], ["Se", "4a", 0, 0, 0], ["Se", "4c", 0, 0.4345, 0.25], ["Se", "8f", 0, 0.2677, 0.6118]]}}, "values": {"formation_energy_eV_per_atom": -2.296, "energy_above_hull_meV_per_atom": 27, "cohesive_energy_eV_per_atom": 5.4, "band_gap_eV": 1.33, "gap_is_direct": false, "least_direct_gap_eV": 1.61, "density_g_per_cm3": 5.2, "volume_Å3_per_atom": 28.81, "magnetic_order": "none", "dimensions_of_bonding": 3, "is_polar": false, "nearest_neighbours_Å": {"Y–Se": 2.76, "Ba–Se": 3.17}, "neighbours": {"Ba": "8 Se (2 at 3.17, 4 at 3.30 and 2 at 3.84 Å) [1 more Se at 4.43 Å]", "Y": "6 Se at 2.76 to 2.94 Å [YSe₆ octahedron, angles 85 to 95°]", "Se1": "4 Y at 2.94 Å and 2 Ba at 3.84 Å", "Se2": "2 Y at 2.76 Å (140° apart) and 2 Ba at 3.17 Å", "Se3": "3 Y (2 at 2.85 and 1 at 2.86 Å) and 2 Ba at 3.30 Å"}, "lowest_mixture_of_other_formulas": [{"formula": "Y2Se3", "space_group": "Fddd", "share_of_atoms": 0.714, "formation_energy_eV_per_atom": -2.192, "structure_is_from": "the Materials Project"}, {"formula": "BaSe", "space_group": "Fm-3m", "share_of_atoms": 0.286, "formation_energy_eV_per_atom": -2.395, "structure_is_from": "the Materials Project"}], "energy_above_that_mixture_meV_per_atom": -46}, "measured": ["Measured on BaY2Se4 (CaFe2O4 type, Pnma): density 5.17 g/cm³ (X-ray).", "Measured on BaY2Se4 (CaFe2O4 type, Pnma): density 5.23 g/cm³ (pycnometric)."], "notes_on_the_results": {"notes": ["Through its 8 Se, Ba shares faces with 2 Ba, edges with 10 Y, and corners with 2 Ba and 4 Y. Through its 6 Se, Y shares edges with 5 Ba and 5 Y, and corners with 2 Ba and 3 Y (Y–Se–Y 140 to 180°).", "The crystal lies 27 meV per atom above another structure of this formula, one from the Materials Project in space group Pnma. That structure has a formation energy of −2.323 eV per atom and 28.7 Å³ per atom, and is listed with 28 atoms in its primitive cell. On its own mesh of k-points, that structure's gap is 1.7 eV in r²SCAN+rVV10. The Materials Project or the COD lists a sample in that space group.", "No moments survive from a start with parallel spins.", "The band gap is indirect, from Γ to the zone-boundary point k = (0, 1, 0). The least direct gap lies at a point near k = (0, 1, 0.17). Here k is in the reciprocal axes of the conventional cell."], "on_the_method": {"known_error": "On compounds with a large volume per atom in our tests, it missed measured formation enthalpies by 0.06 eV per atom and volumes by 1.7% on average. Its competing phases and elements may have used any of our builds. Put on one zero, their energies agreed within 0.13 meV per atom in nine of ten, but about one magnetic run in fifty ended in another state."}}, "run_times": {"relaxation_and_ground_state": ["The learned potential PET-MAD, first guess at the structure, which DFT may not use (14 atoms): 10 s on 4 vCPUs (AMD EPYC).", "r²SCAN+rVV10 single point, 2 runs (14 atoms): 25 s (24 k-points, spin-polarised) and 27 s (96 k-points) on 4 vCPUs (AMD EPYC).", "r²SCAN+rVV10 relaxation (14 atoms, 24 k-points, 5 steps): 10 s on 16 vCPUs (AMD EPYC).", "r²SCAN+rVV10 single point with band energies (14 atoms, 24 k-points, bands at 60 k-points): 14 s on 16 vCPUs (AMD EPYC).", "r²SCAN+rVV10 single point with band energies, 2 runs (14 atoms, 24 k-points): 15 s (bands at 9 k-points) and 19 s (bands at 10 k-points) on 4 vCPUs (AMD EPYC).", "Together these used 13 vCPU-minutes."]}}